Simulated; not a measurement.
{"formula": "Ca4GeS5", "space_group": "I4", "property": "lattice thermal conductivity", "of": {"temperature_K": 300}, "method": {"name": "the phonons' Boltzmann equation with three-phonon, four-phonon and isotope scattering, and wave-like tunnelling between branches, on forces from r²SCAN", "program": "The DFT code, phono3py 4.13 and FourPhonon 1.3, with our own scripts for the force constants", "known_error": "In our tests near 300 K, some in PBEsol, crystals that were too anharmonic for this method or had imaginary modes came out at 0.3 to 4 times the measured value."}, "notes": ["The crystal is taken as perfectly ordered, and any mixing of its elements on one kind of site, as in a solid solution, would usually lower the conductivity, and greatly if their masses differ widely.", "An element's sites are numbered in the order in which the structure lists them.", "Wavevectors q are in the reciprocal axes of the conventional cell.", "The remaining notes are on the crystal's structure and ground state.", "The gap in r²SCAN is typically 20 to 30% too narrow, by our tests."], "caution": "Some of these results are doubtful; see the notes after them.", "structure": {"cell": {"a": 8.962, "c": 5.683}, "sites": [["Ca", "8c", 0.1016, 0.3004, 0], ["Ge", "2a", 0, 0, 0.4717], ["S", "2a", 0, 0, 0.0505], ["S", "8c", 0.0996, 0.2984, 0.4984]], "relaxed_in": "r²SCAN", "starting_structure": "a calculated one from the Alexandria database"}, "values": {"conductivity_W_per_m_K": null}, "ground_state": {"method": "r²SCAN", "program": "dft", "energy_above_hull_meV_per_atom": 54, "magnetic_order": "none"}, "notes_on_the_results": {"notes": ["The conductivity isn't settled, since at 300 K the calculated widths of its phonons are on average 11.7% of their frequencies, and we trust this perturbation theory only up to 8%. Without four-phonon scattering, whose calculated rates are unsure once they are so high, the mean width would be 4.1%. The fitted force constants give no imaginary phonon.", "The solution itself came to 1.38 W/(m K), as a mean over directions. That and the figures below may be far off, and count as no values. In our tests, crystals that were too anharmonic mostly came out at 0.4 to 0.9 times their measured conductivities, but CuI at 4 times. The force constants were fitted to the forces in 142 randomly displaced supercells, with Born charges found by perturbation theory with r²SCAN.", "By direction, the solution came to 1.39 W/(m K) in the plane of a and b, and 1.34 along c.", "The heat capacity is 1.69 MJ/(m³ K). In displacements as large as classical thermal motion's, the cubic forces are 19% of the harmonic ones. The strongest bonds set that figure, which says little of a loosely held atom. Over all the modes, most of which carry little heat, the phonons' widths are on average 11.7% of their frequencies, and would be 4.1% without four-phonon scattering. Four-phonon collisions make 33% of the scattering of those that carry the heat.", "Half of the heat is carried by phonons below 131 cm⁻¹, and nine tenths below 269, in a spectrum that reaches 339. Half is carried by free paths of over 1.6 nm, in modes that hold 9.7% of the heat capacity. Half is carried by phonons that are faster than 2.1 km/s, and half by those that live longer than 0.83 ps. These medians follow whichever modes still carry the heat, so more scattering can raise them.", "By frequency, in steps of 50 cm⁻¹ from zero, the shares of the heat are 21, 11, 32, 16, 7 and 9%, with 4% above 300. By branch, counted from the lowest at each wavevector, the first 6 carry 10, 11, 5, 5, 7 and 7%, and the other 24 together 54%.", "These are the 8 modes with the largest shares of the heat on this mesh of 882 wavevectors, each with its number of equivalent wavevectors, its frequency, speed and lifetime, and their joint share: branch 1 at q = (1/7, 0, 0), ×4, 17 cm⁻¹, 3.1 km/s, 28 ps, 4.6%; branch 1 at q = (1/7, 1/7, 0), ×4, 24 cm⁻¹, 3.1 km/s, 22 ps, 3.2%; branch 2 at q = (0, 0, 1/9), ×2, 21 cm⁻¹, 3.0 km/s, 23 ps, 2.3%; branch 2 at q = (1/7, 0, 1/9), ×8, 34 cm⁻¹, 3.8 km/s, 4.4 ps, 2.2%; branch 2 at q = (1/7, 0, 0), ×4, 19 cm⁻¹, 3.9 km/s, 4.7 ps, 1.2%; branch 2 at q = (1/7, 1/7, 0), ×4, 28 cm⁻¹, 3.6 km/s, 6.1 ps, 1.2%; branch 2 at q = (1/7, 1/7, 1/9), ×8, 40 cm⁻¹, 3.5 km/s, 3.4 ps, 1.2%; branch 1 at q = (1/7, 0, 1/9), ×8, 28 cm⁻¹, 3.2 km/s, 2.2 ps, 0.8%. The modes nearest Γ also stand for the longer waves that the mesh misses, so their shares, and those of the lowest frequencies, depend on the mesh. The four-phonon rates are sampled at random, so the lifetime and share of a mode that is scattered mostly that way can be far off.", "It would be 67% higher without four-phonon scattering, the same with one isotope of each element, and 1% higher by relaxation times. Tunnelling between modes gives 42% of it, or 0.58 W/(m K), which is left out of the shares of the heat above. Our own correction for the longest sound waves, which phono3py's mesh samples poorly, gives 4% of the conductivity. In grains of 100 nm, whose walls scatter every phonon, it is 1.31 W/(m K), or 95% as much. That includes 0.58 W/(m K) of tunnelling, which was calculated again with the walls' scattering added to the modes' widths. Of the heat in those grains, tunnelling aside, half is carried below 137 cm⁻¹ and nine tenths below 272, and the lowest three branches carry 21%. With tunnelling, the conductivity within such a grain is 1.32 W/(m K) along a, 1.32 along b and 1.29 along c. Tunnelling isn't calculated again for the mean values without four-phonon scattering and with one isotope of each element, but is held at 0.58 W/(m K).", "By the fitted force constants, the lowest optical mode at Γ is 49 cm⁻¹, moving the atoms mostly perpendicular to c, with 67% of its kinetic energy on Ge and 25% on S (24% on S2); and the lowest mode of the waves that double the cell, at q = (1/2, 0, 1/2), is 40 cm⁻¹, moving the atoms mostly perpendicular to c, with 79% of its kinetic energy on Ge and 13% on S (12% on S2). Under 40 cm⁻¹ the fit can be off by tens of cm⁻¹, and can hide a weak instability. A mode can be low because its atoms are heavy, so these shares needn't show which atom is held most loosely.", "At 300 K its phonons are strongly damped. Heat then also shifts their frequencies, which is left out, and can change the value by a third or more.", "A separate calculation of its harmonic spectrum, by frozen waves, found no imaginary mode at its own wavevectors."]}, "run_times": {"this_property": ["Drawing of randomly displaced supercells: 1 s on 4 vCPUs (Intel Xeon).", "r²SCAN single point, 110 runs: from 6 s (50 atoms, 6 k-points) to 28 s (50 atoms, 3×3×3 k-mesh) on 16 vCPUs, summing to 20 min.", "r²SCAN single point, 36 runs: from 14 s (30 atoms, 2×2×2 k-mesh) to 31 s (30 atoms, 12 k-points) on 4 vCPUs (AMD EPYC), summing to 12 min.", "r²SCAN DFPT permittivity and Born charges with their ground state (10 atoms, 81 k-points, 324-point k-mesh for the density and further k-points of its own for the field's response): 39 s on 16 vCPUs (AMD EPYC).", "phono3py and FourPhonon, phonon Boltzmann transport with three-phonon scattering and randomly sampled four-phonon processes, after a fit of force constants to given forces (10 atoms, 882 three-phonon q-points): 4.4 min on 16 vCPUs (AMD EPYC).", "Together these used 7.6 vCPU-hours."]}}